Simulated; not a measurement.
{"formula": "NaPbP3O9", "space_group": "P-1", "property": "spin–orbit splittings at the band edges", "method": {"name": "r²SCAN with spin–orbit coupling", "program": "dft", "known_error": "In our tests on 11 semiconductors with no atom heavier than tellurium, r²SCAN's split-off energies were typically 5% under the measured ones (in Carrier and Wei, arXiv:cond-mat/0403409), while its gaps are usually too narrow, and its spin splittings have had only one test against measurement (Sakano et al., arXiv:1205.3005)."}, "notes": ["The bands, and so the gap, were made self-consistent with spin–orbit coupling, with no atom moved.", "The crystal has an inversion, which with time reversal keeps every level twofold, so no band's spins are split.", "Coordinates of k are in the reciprocal axes of the conventional cell.", "The remaining notes are on the crystal's structure and ground state.", "The gap in r²SCAN is typically 20 to 30% too narrow, by our tests.", "With spin–orbit coupling a gap in r²SCAN is usually too narrow, so it needn't be nearer the real one than the gap without."], "caution": "The crystal's structure or ground state is in some doubt; see the notes after the results.", "values": {"r²SCAN_gap_without_the_coupling_eV": 5.29, "r²SCAN_gap_with_the_coupling_eV": 4.75, "valence_top_at": "near k = (0.44, 0.46, 0.33)", "conduction_bottom_at": "zone-boundary point k = (0, 0.5, 0.5)", "valence_spin_splitting_meV": 0, "valence_spin_splitting_coefficient_α_eV_Å": 0, "conduction_spin_splitting_meV": 0, "conduction_spin_splitting_coefficient_α_eV_Å": 0}, "structure": {"cell": {"a": 6.812, "b": 7.197, "c": 7.795, "alpha": 84.21, "beta": 80.18, "gamma": 84.03}, "sites": [["Na", "2i", 0.0356, 0.1247, 0.1542], ["Pb", "2i", 0.485, 0.7649, 0.853], ["P", "2i", 0.1023, 0.6136, 0.2228], ["P", "2i", 0.2963, 0.8296, 0.4439], ["P", "2i", 0.3303, 0.2856, 0.7713], ["O", "2i", 0.132, 0.3579, 0.6963], ["O", "2i", 0.1465, 0.7592, 0.0733], ["O", "2i", 0.1553, 0.4118, 0.1977], ["O", "2i", 0.1942, 0.6594, 0.3884], ["O", "2i", 0.2445, 0.8313, 0.6373], ["O", "2i", 0.2606, 0.0031, 0.3289], ["O", "2i", 0.3024, 0.1129, 0.8947], ["O", "2i", 0.4176, 0.4373, 0.8439], ["O", "2i", 0.4678, 0.24, 0.5896]], "relaxed_in": "r²SCAN", "starting_structure": "a guess, made by putting other elements into another crystal's structure, and relaxing or resizing it with learned potentials"}, "ground_state": {"method": "r²SCAN", "program": "dft", "energy_above_hull_meV_per_atom": 0, "magnetic_order": "none"}, "notes_on_the_results": {"notes": ["Without the coupling, neither edge is a threefold level that lies clear of the other bands, so no split-off energy is given.", "The remaining notes are on the crystal's structure and ground state.", "Learned potentials relaxed some other structures of this formula and put them higher, and DFT didn't calculate them, so one may still be lower."]}, "run_times": {"this_property": ["r²SCAN+SOC single point with band energies (28 atoms, 36 k-points, with a search for the band edges over many further k-points): 56 s on 16 vCPUs (Intel Xeon)."]}}